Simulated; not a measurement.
{"formula": "CsV2SbO8", "space_group": "P-3", "property": "electric field gradients and quadrupole couplings", "method": {"name": "r²SCAN", "program": "dft", "known_error": "In our tests on 74 crystals, 83 quadrupole couplings of various elements lay typically 10% from the measured ones, and within 25% four times in five, though small ones can be far off."}, "notes": ["The gradients are for atoms at rest. Vzz is the tensor's principal value of largest size. A coupling is the size of eQVzz/h, for the isotope's tabulated quadrupole moment Q (Stone, IAEA, INDC(NDS)-0833, 2021). A site's number counts its element's sites in the structure's order.", "Spin–orbit coupling is left out, which can move the gradients at and beside Sb. In our tests it moved some heavy elements' by next to nothing, and Bi's in Bi₂Se₃ by over half.", "The remaining notes are on the crystal's structure and ground state.", "In a chromate or an alkali metal's vanadate, the gap in r²SCAN can be too wide, as four were by 15 to 23% in our tests."], "structure": {"cell": {"a": 5.348, "c": 8.434}, "sites": [["Cs", "1a", 0, 0, 0], ["V", "2d", "1/3", "2/3", 0.3004], ["Sb", "1b", 0, 0, 0.5], ["O", "2d", "1/3", "2/3", 0.1092], ["O", "6g", 0.067, 0.3238, 0.3619]], "relaxed_in": "r²SCAN", "starting_structure": "a calculated one from the Alexandria database"}, "values": {"sites": {"Cs": {"Vzz_1e21_V_per_m2": 2.93, "asymmetry": 0.0, "isotope": "133Cs", "quadrupole_coupling_size_MHz": 0.243, "highest_NQR_line_MHz": 0.052}, "V": {"Vzz_1e21_V_per_m2": -2.03, "asymmetry": 0.0, "isotope": "51V", "quadrupole_coupling_size_MHz": 2.55, "highest_NQR_line_MHz": 0.546}, "Sb": {"Vzz_1e21_V_per_m2": -0.44, "asymmetry": 0.0, "Vzz_axis": "along c", "isotope": "121Sb", "quadrupole_coupling_size_MHz": 5.78, "highest_NQR_line_MHz": 1.74}, "O1": {"Vzz_1e21_V_per_m2": 0.72, "asymmetry": 0.0, "isotope": "17O", "quadrupole_coupling_size_MHz": 0.448, "highest_NQR_line_MHz": 0.134}, "O2": {"Vzz_1e21_V_per_m2": 8.63, "asymmetry": 0.41, "isotope": "17O", "quadrupole_coupling_size_MHz": 5.34, "highest_NQR_line_MHz": 1.55}}}, "ground_state": {"method": "r²SCAN", "program": "dft", "energy_above_hull_meV_per_atom": 6, "magnetic_order": "none"}, "notes_on_the_results": {"notes": ["By Löwdin's projections, Sb's p orbital along the axis of Vzz holds 0.57 electrons, and the two across it 0.57 each on average. These counts move charge from anions to cations, so they compare only between sites with like neighbours, and to about 0.03 electron. In our tests an imbalance of under 0.2 electron followed the gradient poorly.", "The remaining notes are on the crystal's structure and ground state.", "The crystal lies 6 meV per atom above another structure of this formula, one built by analogy with a form of KV₂SbO₈, in space group C2/m."]}, "run_times": {"this_property": ["r²SCAN single point with electric field gradients (12 atoms, 192 k-points): 20 s on 4 vCPUs (Intel Xeon).", "r²SCAN single point (12 atoms, 192 k-points): 30 s on 4 vCPUs (Intel Xeon).", "Together these used 3.3 vCPU-minutes."]}}